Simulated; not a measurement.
{"formula": "SrMgF4", "space_group": "Cmcm", "property": "refractive index and optical absorption", "method": {"name": "r²SCAN by independent particles, moved to HSE06's gap, without excitons, local fields, phonons or spin–orbit coupling", "program": "dft", "known_error": "In our tests on 54 crystals with direct gaps over 1.2 eV, it missed the refractive index measured below the gap by 3% on average, while Abbe numbers were about a quarter too high, and absorption near the edge was often only half the measured."}, "notes": ["The onsets rest on HSE06's gap, which is too narrow in such halides, and leave out excitons, which lower a real edge and so take back part of that error. In our tests on five, that gap lay from 1.5 eV under the measured edge of absorption to 0.3 above it.", "The remaining notes are on the crystal's structure and ground state.", "A real form can lie above another if it is made at high pressure or temperature. DFT can also misrank two forms, as r²SCAN puts rutile above anatase, and hcp Co above bcc.", "The gap of a halide in r²SCAN is typically 25 to 35% too narrow, by our tests."], "caution": "The crystal's structure or ground state is in some doubt; see the notes after the results.", "values": {"refractive_index_at_long_wavelengths": 1.43, "electronic_permittivity": 2.04, "refractive_index_at_589_nm": 1.43, "refractive_index_at_589_nm_by_polarisation": {"along a": 1.44, "along b": 1.43, "along c": 1.44}, "birefringence_at_long_wavelengths": 0.014, "birefringence_at_589_nm": 0.014, "abbe_number": 110, "onset_of_direct_absorption_at_1_per_μm_eV": 8.96, "onset_above_band_gap_eV": 0.27, "onset_of_direct_absorption_at_10_per_μm_eV": 9.49, "direct_absorption_at_589_nm_per_μm": 0, "efficiency_of_an_ideal_solar_cell_0.5_μm_thick_by_direct_absorption_percent": 0.0}, "structure": {"cell": {"a": 4.031, "b": 14.581, "c": 5.511}, "sites": [["Sr", "4c", 0, 0.3358, 0.25], ["Mg", "4c", 0, 0.0904, 0.25], ["F", "4a", 0, 0, 0], ["F", "4c", 0, 0.6, 0.25], ["F", "8f", 0, 0.1873, 0.0014]], "relaxed_in": "r²SCAN", "starting_structure": "a calculated one from the Materials Project"}, "ground_state": {"method": "r²SCAN", "program": "dft", "energy_above_hull_meV_per_atom": 54, "magnetic_order": "none"}, "notes_on_the_results": {"notes": ["Every transition is moved up by 1.32 eV, which makes the least direct gap 8.77 eV, as in HSE06. The band gap in HSE06 is 8.69 eV, and without phonons nothing is absorbed between the two.", "The transition across r²SCAN's least direct gap, at Γ, is weak: its Kane energy 2|p|²/m is 0.16 eV, as a mean over polarisations (0.00 along a, 0.00 along b and 0.49 along c). The first transition at that point whose mean Kane energy is 1 eV or more lies 0.18 eV higher.", "Some polarisation reaches 1 per μm at 8.93 eV, and at 9.05 eV all of them do, a spread of 0.12 eV. By axis, it is first reached at 8.98 eV along a, 8.93 eV along b and 9.05 eV along c.", "Up to 16 eV, the mean ε₂, smoothed, has a peak of 2.4 at 13.0 eV.", "The remaining notes are on the crystal's structure and ground state.", "Another structure of this formula, a measured one (COD 2012071) in space group P2_1, lies 38 meV per atom below the crystal."]}, "run_times": {"this_property": ["HSE06 single point with band energies (12 atoms, 36 k-points, bands at 4 k-points): 14 s on 16 vCPUs (AMD EPYC).", "r²SCAN single point with independent-particle optics, 2 runs (12 atoms, 135 k-points): 9 s (1 k-point for the optics, 37 empty bands) and 1.8 min (51 empty bands) on 4 vCPUs (AMD EPYC).", "Together these used 11 vCPU-minutes."]}}